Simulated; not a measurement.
{"material": "amorphous In₇₆Si₁₃Sn₆W₅ oxide", "nominal_atomic_percent": {"In": 28.46, "O": 62.55, "Si": 4.87, "Sn": 2.25, "W": 1.87}, "how_its_cells_were_made": "The learned potential PET-MAD-S 1.6 cooled 6 melts of about 100 atoms (starting temperature 3100 to 3700 K) at 68 to 81 K/ps, with its pressure corrected to DFT's, to 45% of their starting temperature, and then to 300 K in a few ps. VASP, in r²SCAN+rVV10 without spin, then relaxed each glass's atoms and volume at 0 K. Springs kept the hot anions from pairing. So fast a quench leaves more disorder than a real glass has, and the composition may really crystallise or unmix.", "cell": "Number 6 of 6. One cell's values scatter about the glass's.", "atoms_in_the_cell": {"In": 28, "O": 61, "Si": 5, "Sn": 3, "W": 1}, "structure": {"method": "A learned potential's quench, last relaxed in r²SCAN+rVV10 by our DFT code.", "cubic_cell_side_angstrom": 10.836, "positions_angstrom": {"In": [[2.27, 8.44, 3.52], [4.42, 8.7, 8.7], [4.64, 3.54, 0.04], [2.15, 9.8, 0.11], [7.23, 9.57, 10.3], [4.57, 6.83, 4.99], [7.22, 6.85, 7.19], [1.68, 6.73, 9.84], [6.96, 7.99, 2.89], [9.76, 1.38, 10.2], [6.44, 1.37, 5.33], [6.97, 3.37, 8.28], [1.11, 0.77, 2.42], [1.83, 3.17, 8.95], [7.15, 2.86, 2.28], [7.31, 4.58, 5.13], [1.8, 4.43, 1.03], [4.48, 5.58, 8.2], [10.17, 8.47, 1.23], [1.96, 4.07, 5.88], [9.64, 6.99, 4.66], [1.58, 7.81, 6.75], [9.92, 8.72, 8.7], [4.04, 3.54, 3.53], [0.06, 10.28, 5.17], [9.84, 2.08, 6.87], [8.76, 0.3, 2.5], [10.05, 5.02, 8.38]], "O": [[3.39, 0.14, 1.62], [0.75, 1.2, 6.14], [0.39, 4.48, 4.52], [3.75, 8.34, 10.8], [8.33, 8.69, 4.53], [1.3, 9.04, 1.88], [8.55, 1.81, 1.06], [3.66, 5.57, 10.19], [8.37, 8.62, 7.13], [6.07, 4.78, 9.81], [0.52, 8.48, 10.27], [5.44, 10.52, 8.81], [8.19, 9.29, 1.6], [8.78, 5.81, 6.03], [0.52, 1.47, 8.77], [10.38, 10.21, 3.17], [3.01, 4.27, 7.66], [5.67, 1.88, 7.19], [0.11, 6.91, 7.99], [8.46, 5.03, 0.62], [6.35, 7.87, 9.38], [8.3, 4.4, 3.15], [1.92, 6.46, 1.16], [3.43, 5.1, 4.82], [6.18, 6.87, 1.22], [3.31, 0.01, 6.35], [1.78, 3.0, 2.68], [8.19, 5.73, 8.68], [5.65, 2.19, 9.63], [0.69, 4.8, 9.92], [6.51, 10.18, 5.82], [8.9, 10.46, 9.46], [3.33, 1.54, 8.5], [0.35, 3.75, 7.23], [5.51, 9.51, 2.89], [8.96, 2.84, 8.76], [2.07, 10.75, 4.08], [2.65, 2.89, 10.83], [6.54, 6.55, 4.41], [6.02, 3.27, 4.17], [6.97, 0.94, 3.23], [2.93, 2.39, 5.01], [4.08, 4.71, 1.79], [3.98, 7.41, 2.97], [3.07, 8.19, 5.4], [9.43, 6.73, 2.53], [8.79, 7.78, 10.42], [2.6, 9.83, 8.94], [0.49, 8.08, 4.85], [5.2, 7.33, 7.05], [0.47, 0.44, 0.52], [10.6, 4.34, 1.99], [6.18, 4.86, 6.98], [5.18, 2.29, 1.79], [2.92, 7.18, 8.21], [0.52, 9.58, 7.21], [8.03, 2.76, 6.06], [10.36, 2.03, 3.44], [6.05, 10.82, 0.68], [9.03, 0.06, 5.9], [4.56, 0.82, 4.08]], "Si": [[7.99, 9.63, 5.87], [0.29, 3.43, 3.32], [4.95, 1.21, 8.5], [9.18, 5.17, 2.02], [3.18, 0.78, 4.96]], "Sn": [[7.31, 6.33, 10.42], [1.84, 0.32, 7.71], [4.06, 6.7, 1.11]], "W": [[5.12, 0.26, 2.17]]}}, "density": {"method": "The volume that VASP's r²SCAN+rVV10 gave after the learned potential's quench.", "known_error": "It was 4% from the measured density (root mean square) in 45 oxide glasses and dense films.", "g_per_cm3": 6.36}, "thermal_conductivity": {"method": "Calculated by the harmonic theory of Allen and Feldman, in r²SCAN+rVV10 without spin, by our plane-wave PAW DFT code. That relaxed the cell's atoms again at its volume, to 0.003 eV/Å, and found its force constants by perturbation theory, at 500 eV and Γ. They were interpolated to 4×4×4 wavevectors, with the long-ranged forces of the Born charges. A mode's diffusivity sums its couplings to the others by the heat flux, and we gave that sum's delta function a Gaussian's standard deviation of 1.1 meV, which is four spacings of the lower half of the modes. The modes have Bose–Einstein statistics, and the structure is frozen at every temperature. Anharmonicity, the long free paths of sound waves, any electrons' heat and a film's interfaces are left out.", "known_error": "It usually reads low, and it failed its check on films. For about 55 bulk oxide glasses at room temperature, it gave a median 0.8 of the measured value, and 0.65 to 1.1 for eight in ten. About a quarter of those were measured as diffusivities, which we multiplied by our own heat capacities. For 19 oxide and nitride films the median was 0.8 too, but that range was 0.5 to 1.6, and it predicted the changes between one laboratory's films no better than assuming none. In–Zn and In–Ga–Zn oxides read 0.45 to 0.75, and no oxide of Hf or Zr could be checked. Other temperatures are nearly unchecked, and the cold values can be much lower still, as Si₃N₄'s was at 100 K.", "cautions": ["Some of these results are doubtful; see the notes after them."], "at_300_k_w_per_m_k": 0.734, "along_x_y_and_z_at_300_k_w_per_m_k": [0.726, 0.714, 0.76], "by_temperature_w_per_m_k": {"100 K": 0.43, "150 K": 0.554, "200 K": 0.637, "250 K": 0.694, "300 K": 0.734, "400 K": 0.781, "500 K": 0.807, "600 K": 0.823}, "notes_on_the_results": {"cautions": ["In this cell, some interpolated modes away from Γ are imaginary, and are left out."]}}, "dielectric_response": {"method": "Perturbation theory in r²SCAN+rVV10 by our DFT code, on a shifted 2×2×2 mesh, with the ions' part from the harmonic modes at Γ. One soft mode can dominate that part in a cell.", "known_error": "These weren't themselves checked against measurements. In 356 oxide cells both constants were a median 2% above those of a method in VASP, whose static constant erred by about 25% against measured oxides. That one was 1.6 to 1.8 times too high for five of nine films with much La or Zr, and only 0.4 to 0.6 of the four highest measured constants, those of Nb₂O₅, SrTa₂O₆, LaLuO₃ and a bismuth borate.", "electronic_dielectric_constant": 4.14, "static_dielectric_constant": 15.3, "mean_born_charges_e": {"In": 3.28, "O": -2.07, "Si": 3.32, "Sn": 4.01, "W": 5.99}}, "run_times": ["r²SCAN+rVV10 relaxation, perturbation theory with a field and Allen–Feldman sums in our DFT code (98 atoms): 754 s on 16 vCPUs (AMD EPYC)."]}